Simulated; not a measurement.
{"formula": "Mn2NiZn9", "space_group": "P-1", "property": "electric field gradients and quadrupole couplings", "method": {"name": "r²SCAN", "program": "our DFT code", "known_error": "In our tests on 74 crystals, none a known magnet or with a U, 83 quadrupole couplings lay typically 10% from the measured ones, but small ones can be far off, and in four salts with nearly degenerate d orbitals Fe's Mössbauer splittings were mostly 1.6 to 3 times too large."}, "notes": ["The gradients are for atoms at rest. Vzz is the tensor's principal value of largest size. A coupling is the size of eQVzz/h, for the isotope's tabulated quadrupole moment Q (Stone, IAEA, INDC(NDS)-0833, 2021). A site's number counts its element's sites in the structure's order.", "The gradient at Ni is less sure than the known error says. In our repeats of gradients over 0.3 × 10²¹ V/m² that passed our other checks, our DFT code's and VASP's sizes differed by over a quarter at 17 of 48 sites of Ni and 12 of 44 of Ir, against 4% of all others.", "The gradients are those of the magnetic state, whose order, uneven filling of the orbitals or slight distortion can give a site a gradient or an asymmetry that the structure's symmetry forbids. Where it makes a site's atoms differ, the largest is given. An NQR line leaves out the hyperfine field of that order, which would split it.", "The remaining notes are on the crystal's structure and ground state.", "r²SCAN can give a metal moments that are too large, or that the real one lacks, and can choose the wrong order."], "caution": "Some of these results are doubtful; see the notes after them.", "values": {"sites": {"Mn": {"Vzz_1e21_V_per_m2": -2.42, "asymmetry": 0.66, "Vzz_axis": "at 88° to its shortest bond (to Zn)", "isotope": "55Mn", "quadrupole_coupling_size_MHz": 19.3, "highest_NQR_line_MHz": 5.41}, "Ni": {"Vzz_1e21_V_per_m2": -1.48, "asymmetry": 0.46, "isotope": "61Ni", "quadrupole_coupling_size_MHz": 5.8, "highest_NQR_line_MHz": 3.0}, "Zn1": {"Vzz_1e21_V_per_m2": -4.58, "asymmetry": 0.49, "isotope": "67Zn", "quadrupole_coupling_size_MHz": 13.5, "highest_NQR_line_MHz": 3.88}, "Zn2": {"Vzz_1e21_V_per_m2": 2.58, "asymmetry": 0.72, "isotope": "67Zn", "quadrupole_coupling_size_MHz": 7.6, "highest_NQR_line_MHz": 2.11}, "Zn3": {"Vzz_1e21_V_per_m2": 2.08, "asymmetry": 0.54, "isotope": "67Zn", "quadrupole_coupling_size_MHz": 6.14, "highest_NQR_line_MHz": 1.75}, "Zn4": {"Vzz_1e21_V_per_m2": 2.06, "asymmetry": 0.42, "isotope": "67Zn", "quadrupole_coupling_size_MHz": 6.07, "highest_NQR_line_MHz": 1.76}, "Zn5": {"Vzz_1e21_V_per_m2": -2.75, "asymmetry": 0.48, "isotope": "67Zn", "quadrupole_coupling_size_MHz": 8.13, "highest_NQR_line_MHz": 2.34}}}, "structure": {"cell": {"a": 4.534, "b": 6.129, "c": 6.585, "alpha": 68.48, "beta": 86.53, "gamma": 74.04}, "sites": [["Mn", "2i", 0.0881, 0.2428, 0.5849], ["Ni", "1a", 0, 0, 0], ["Zn", "1h", 0.5, 0.5, 0.5], ["Zn", "2i", 0.1514, 0.5151, 0.1665], ["Zn", "2i", 0.255, 0.7547, 0.7552], ["Zn", "2i", 0.3184, 0.0061, 0.3221], ["Zn", "2i", 0.4258, 0.2408, 0.9167]], "relaxed_in": "r²SCAN", "starting_structure": "a calculated one from the Alexandria database"}, "ground_state": {"method": "r²SCAN", "program": "our DFT code", "energy_above_hull_meV_per_atom": 70, "magnetic_order": "antiferromagnetic", "kind_of_order_is_decided_in_this_method": false}, "notes_on_the_results": {"notes": ["By Löwdin's projections, Mn's d orbitals hold 5.82 electrons, and dxy + dx²−y² − (dxz + dyz)/2 − dz² is −0.03, with z along the axis of Vzz. These counts move charge from anions to cations, so they compare only between sites with like neighbours, and to about 0.03 electron. A positive imbalance makes Vzz more positive, but uneven p orbitals, which aren't counted, often outweigh it.", "At Ni, Zn1, Zn2, Zn3, Zn4 and Zn5, a coarser mesh of k-points may change the gradient by up to a quarter, or by 0.04 × 10²¹ V/m² where it is small.", "The remaining notes are on the crystal's structure and ground state.", "The magnetic order is undecided, since the lowest states are too close to rank with confidence."]}, "run_times": {"this_property": ["Our DFT code, r²SCAN single point with electric field gradients, 2 runs (24 atoms, spin-polarised): 3.0 min (288 k-points) and 14 min (648 k-points) on 16 vCPUs (AMD EPYC).", "Our DFT code, r²SCAN single point (24 atoms, 288 k-points, spin-polarised): 4.2 min on 16 vCPUs (AMD EPYC).", "Together these used 5.6 vCPU-hours."]}}